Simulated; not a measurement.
{"formula": "PuOsB4", "space_group": "Cmmm", "property": "Bader charges", "method": {"name": "r²SCAN, with Bader's analysis of the density", "program": "our DFT code", "known_error": "In our tests on over 100 crystals, our DFT code's and VASP's mean charges of an element differed by 0.01 e in the median, and by about 0.3 e at most, in perchlorates, where our DFT code's match a calculation with all the electrons."}, "notes": ["Sites are numbered by element in the order of the structure's list, and are given only where an element's atoms differ by 0.05 e or more.", "A Bader charge is not an oxidation state: in a salt it's usually smaller, and in an alloy it also counts how the atoms share the space.", "Our own script averages the atoms' charges, and gives any maximum of the density on a bond between two like atoms of a non-metal or metalloid to those atoms.", "Electrons between the atoms, as in an electride, count as an atom's unless the density has a maximum there.", "The values leave out spin–orbit coupling.", "The remaining notes are on the crystal's structure and ground state.", "A partly filled 5f shell has several states in r²SCAN, and a calculation can end in one that is up to 0.1 eV per atom above the lowest, with another gap and another ranking of the magnetic orders. In our tests, r²SCAN's volumes for metals with moments on plutonium ran from 6% too small to 10% too large.", "The ground state's moments on plutonium are the spins alone, without the orbital moments that spin–orbit coupling brings. The real moments on plutonium, and their order, may be quite different, and in many such metals they vanish.", "DFT can miss strong correlation in the 5f bands of plutonium, so the real states at the Fermi level may be quite different.", "r²SCAN can give a metal moments that are too large, or that the real one lacks, and can choose the wrong order."], "values": {"mean_charges_e": {"Pu": 1.55, "Os": -0.04, "B": -0.38}, "charges_of_unlike_sites_e": {"B1": -0.4, "B2": -0.42, "B3": -0.34}, "mean_basin_volumes_Å3": {"Pu": 16.2, "Os": 14.7, "B": 7.7}}, "structure": {"cell": {"a": 7.391, "b": 9.452, "c": 3.545}, "sites": [["Pu", "4i", 0, 0.1993, 0], ["Os", "4g", 0.3148, 0, 0], ["B", "4h", 0.124, 0, 0.5], ["B", "4j", 0, 0.4081, 0.5], ["B", "8q", 0.2207, 0.3421, 0.5]], "relaxed_in": "r²SCAN", "starting_structure": "a calculated one from the Materials Project"}, "ground_state": {"method": "r²SCAN", "program": "our DFT code", "energy_above_hull_meV_per_atom": 0, "magnetic_order": "antiferromagnetic"}, "run_times": {"this_property": ["Our DFT code, r²SCAN single point with Bader charges (24 atoms, 392 k-points, spin-polarised): 51 s on 16 vCPUs (AMD EPYC)."]}}